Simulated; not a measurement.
{"what": "The least recoil energy that knocks Cl off a surface, as in sputtering and in the ion step of plasma atomic layer etching", "surface": "bare Ge(100), with buckled dimers (p(2×2)), then modified (added Cl: 8 in the cell, or 6.3 per nm²)", "kick": "It's given to the Cl atom, along the outward normal.", "series": "Other records change the material, its ending, the modifier, its coverage, the kicked atoms or the angle.", "method": "Born–Oppenheimer molecular dynamics in plane-wave PAW DFT, with r²SCAN in VASP, a cutoff of 400 eV and no dipole correction. It has a shifted 2×2 mesh, Gaussian smearing of 0.08 eV, whose free energy it follows, and the PAW files Cl, Ge and H.", "search": "The kicked atoms are given one common velocity, and the rest start still, at 0 K. Velocity Verlet moves them on VASP's forces, with no thermostat and a time step that keeps each move under about 0.1 Å. As bonds stretch, the electrons are solved again from spin-polarised starts, and a lower state is taken. A trial near the threshold then goes back to about where that state became the lower. The energy that it still gains is added to the outward motion of the kicked atoms and their ligands. A trial ends once the leading atom has turned back, or has come clear, with whatever it carries, by 2.5 Å more than the covalent radii's sum and at least 4 Å, or by 0.8 Å less once it's over the whole slab and pulled by under 0.2 eV/Å. One that does neither in 1.6 ps or 700 steps, or that nears the slab's next image, counts as not leaving. One that is clear counts as leaving if it has energy to spare. That is its kinetic energy along the normal, less the binding that remains and the numerical drift of the total energy, of which a hot molecule, or one with atoms that weren't kicked, is charged only its rise's share. The binding comes from the slab and the fragment calculated apart, each neutral and as it stands. Kicks are tried until one that takes it off and one that doesn't lie within 6%. That assumes that a stronger kick never does less, which can fail where the atom runs into others or can take them with it. Where that seemed likely, a weaker kick was tried too.", "limits": "This is one site and one direction, and counts only the first flight. What leaves is taken to be neutral, and the electrons stay in their lowest state that was found. Their total spin is free to change, which a real flight may be too quick for, and would then cost more. There are no vibrations, which would spread the threshold, and no spin–orbit coupling, which would lower it for a heavy open-shell atom. It isn't the ion energy at which sputtering begins, since an ion passes on only part of its energy, and that has to be turned outwards.", "check_against_measurements": "Three thresholds in r²SCAN were checked against electron-beam damage. A threshold's largest part is the energy to free an atom, which was checked by 24 elements' cohesive energies, without zero-point or spin–orbit terms. In r²SCAN those are a mean of 0.36 eV (6%) off, and the differences between elements 0.51 eV (25%), of which 94% have the right sign. The three thresholds meet the marks that were set beforehand, but those differences miss theirs, of 20%, so a comparison between elemental solids is rough. Its bonds to other elements weren't checked.", "slab": "Cl₈Ge₅₆H₁₆, over 128 Å². The slab was cut from the bulk crystal, with 7 atomic layers and an H-capped back. The lowest 2 layers and their H are held. Of the surface before its modification: The p(2×2) buckling stands in for the real face's closely related c(4×2). The modified layer is the lowest, in r²SCAN+rVV10 in our DFT code, of those that learned potentials proposed after 8,710 trial structures. A plasma leaves a layer that is less ordered, and often thicker. Its lattice is r²SCAN+rVV10's, from our DFT code. Its free atoms were relaxed in r²SCAN in VASP, to a largest force of 0.04 eV/Å.", "threshold_in_r²SCAN": {"eV": 3.92, "between_eV": [3.816, 4.026], "found": "as the middle of those two kicks, to within 2.7%", "the_Cl_leaves_just_above_it_as": "Cl", "ratio_to_the_frozen_removal_energy": 1.11}, "the_kicked_atoms": {"about": "In r²SCAN, before the kick. Bonds are judged by distance, up to 1.25 times the covalent radii's sum, but none is counted between a compound's cations, and only one for an H on a non-metal. Bader's charges scatter by about 0.1 e between like atoms, and divide a bond between the host's own atoms unreliably.", "kicked_mass_Da": 35.5, "depth_of_the_Cl_under_the_highest_atom_Å": 0.0, "bonds_to_the_rest_Å": {"Cl–Ge": [2.16]}, "Bader_charges_e": {"the_kicked_Cl": -0.49, "mean_of_the_atoms_that_hold_it": {"Ge": 0.48}}, "the_slab's_gap_on_these_k_points_eV": 1.34}, "frozen_removal_energy": {"about": "The energy to take the kicked atoms far away with every atom frozen, theirs and the slab's, as single points on the r²SCAN structure. The slab and the free atoms are each neutral, and each the lowest that a few starting spins led to. The other methods start from r²SCAN's electronic states, and only rVV10 has long-range dispersion. Nothing relaxes, so it's more than a desorption energy.", "eV": {"r²SCAN": 3.52, "r²SCAN+rVV10": 3.63, "PBEsol": 3.77, "RPBE": 3.24, "HSE06": 3.5}, "the_methods": "agree that it costs energy", "spread_eV": 0.53, "spread_%_of_r²SCAN's": 15.0, "moments_in_r²SCAN_μB": {"free Cl": 1, "the slab that is left": 1.0}}, "trials_in_r²SCAN": [{"kick_eV": 3.816, "outcome": "the Cl turned back", "after_fs": 278, "steps_calculated": 74, "highest_rise_Å": 2.82, "gained_by_changes_of_spin_state_eV": 0.02, "drift_of_the_total_energy_%_of_the_kick": -0.5}, {"kick_eV": 4.026, "outcome": "Cl leaves", "after_fs": 113, "steps_calculated": 36, "highest_rise_Å": 2.73, "kinetic_energy_along_the_normal_eV": 0.33, "binding_that_remains_eV": 0.23, "spare_eV": 0.08, "gained_by_changes_of_spin_state_eV": 0.03, "drift_of_the_total_energy_%_of_the_kick": 0.4}, {"kick_eV": 5.227, "outcome": "Cl leaves", "after_fs": 69, "steps_calculated": 32, "highest_rise_Å": 2.64, "kinetic_energy_along_the_normal_eV": 1.71, "binding_that_remains_eV": 0.22, "spare_eV": 1.46, "gained_by_changes_of_spin_state_eV": 0.01, "drift_of_the_total_energy_%_of_the_kick": 0.5}], "the_slowest_flight_that_left": {"about": "In r²SCAN, after the kick of 4.026 eV. The rise, the kinetic energy and the pull are along the normal, for the centre of mass of the kicked atoms with any ligands that hung on them, less any that have broken away. Their moment is that within the PAW spheres, which hold only part of it.", "columns": ["fs", "rise_Å", "kinetic_energy_eV", "the_cell's_potential_energy_eV", "pull_back_eV_per_Å", "moment_μB"], "rows": [[13.21, 0.58, 2.97, 1.03, 2.43, 0.0], [25.29, 1.02, 1.97, 1.92, 2.05, 0.0], [43.78, 1.54, 1.06, 2.72, 1.47, 0.0], [68.38, 2.05, 0.59, 3.19, 0.65, 0.46], [99.64, 2.54, 0.37, 3.42, 0.28, 0.51]], "hardest_pull_eV_per_Å": 2.43, "at_a_rise_of_Å": 0.58, "as_Cl_comes_clear": {"angle_from_the_normal_deg": 24, "kinetic_energy_of_its_sideways_motion_eV": 0.06, "kinetic_energy_of_the_slab_eV": 0.19, "largest_move_of_an_atom_of_the_slab_Å": 0.48}}, "least_energy_of_a_particle_that_could_give_the_kick": {"about": "By the kinematics of one elastic head-on collision, from the r²SCAN threshold. They hold only for one direct hit from behind the atom, as by an electron that has crossed a thin foil, and aren't thresholds for a plasma's ions.", "an_ion_eV": {"He": 10.8, "Ne": 4.24, "Ar": 3.94, "Kr": 4.69, "Xe": 5.86}, "an_electron_keV": 59.8}, "tests_of_the_method": {"The frozen removal energy in r²SCAN on a Γ-centred 3×3 mesh": {"eV": 3.52, "difference_eV": 0.0, "difference_%": 0.0}}, "structure": {"about": "In Å, with atoms counted from 0.", "cell": [[11.313, 0.0, 0.0], [0.0, 11.313, 0.0], [0.0, 0.0, 25.3]], "symbols": ["Ge", "Ge", "Ge", "Ge", "Ge", "Ge", "Ge", "Ge", "Ge", "Ge", "Ge", "Ge", "Ge", "Ge", "Ge", "Ge", "H", "H", "H", "H", "H", "H", "H", "H", "H", "H", "H", "H", "H", "H", "H", "H", "Ge", "Ge", "Ge", "Ge", "Ge", "Ge", "Ge", "Ge", "Ge", "Ge", "Ge", "Ge", "Ge", "Ge", "Ge", "Ge", "Ge", "Ge", "Ge", "Ge", "Ge", "Ge", "Ge", "Ge", "Ge", "Ge", "Ge", "Ge", "Ge", "Ge", "Ge", "Ge", "Ge", "Ge", "Ge", "Ge", "Ge", "Ge", "Ge", "Ge", "Cl", "Cl", "Cl", "Cl", "Cl", "Cl", "Cl", "Cl"], "positions": [[8.485, 5.657, 2.938], [0.0, 8.485, 2.938], [8.485, 0.0, 2.938], [0.0, 2.828, 2.938], [2.828, 5.657, 2.938], [5.657, 8.485, 2.938], [2.828, 0.0, 2.938], [5.657, 2.828, 2.938], [9.899, 4.243, 4.352], [1.414, 7.071, 4.352], [9.899, 9.899, 4.352], [1.414, 1.414, 4.352], [4.243, 4.243, 4.352], [7.071, 7.071, 4.352], [4.243, 9.899, 4.352], [7.071, 1.414, 4.352], [7.63, 4.815, 2.007], [9.34, 6.498, 2.007], [0.842, 9.34, 2.007], [10.472, 7.63, 2.007], [7.648, 10.459, 2.0], [9.322, 0.855, 2.0], [10.459, 1.992, 2.0], [0.855, 3.665, 2.0], [1.992, 4.802, 2.0], [3.665, 6.511, 2.0], [4.802, 7.648, 2.0], [6.511, 9.322, 2.0], [1.974, 10.472, 2.007], [3.683, 0.842, 2.007], [4.815, 1.974, 2.007], [6.498, 3.683, 2.007], [0.019, 5.638, 5.754], [2.85, 8.463, 5.754], [11.294, 0.019, 5.754], [2.806, 2.851, 5.754], [5.638, 5.676, 5.754], [8.463, 8.507, 5.754], [5.676, 11.294, 5.754], [8.507, 2.807, 5.754], [1.413, 4.244, 7.24], [4.244, 7.07, 7.24], [1.416, 9.899, 7.087], [4.242, 1.416, 7.087], [7.073, 4.242, 7.087], [9.899, 7.073, 7.087], [7.07, 9.901, 7.24], [9.9, 1.413, 7.24], [2.828, 5.657, 8.693], [5.657, 8.485, 8.693], [2.829, 0.001, 8.466], [5.657, 2.829, 8.466], [8.486, 5.658, 8.466], [11.314, 8.486, 8.466], [8.485, 0.0, 8.693], [0.0, 2.829, 8.693], [4.303, 4.182, 10.011], [7.132, 7.011, 10.011], [4.182, 9.96, 10.011], [7.01, 1.475, 10.011], [9.839, 4.303, 10.011], [1.354, 7.132, 10.011], [9.96, 9.839, 10.011], [1.475, 1.354, 10.011], [6.178, 5.136, 11.265], [9.007, 7.963, 11.265], [5.136, 0.521, 11.265], [7.964, 3.35, 11.264], [10.793, 6.178, 11.265], [2.307, 9.007, 11.264], [0.521, 10.792, 11.265], [3.35, 2.307, 11.265], [8.483, 8.49, 13.29], [-0.003, 11.318, 13.291], [2.826, 2.833, 13.29], [11.318, 5.653, 13.29], [5.661, 11.31, 13.29], [5.654, 5.662, 13.29], [8.489, 2.825, 13.289], [2.833, 8.482, 13.289]], "held_atoms": [0, 1, 2, 3, 4, 5, 6, 7, 8, 9, 10, 11, 12, 13, 14, 15, 16, 17, 18, 19, 20, 21, 22, 23, 24, 25, 26, 27, 28, 29, 30, 31], "kicked_atoms": [72], "direction_of_the_kick": [0, 0, 1], "moves_of_over_0.2_Å_by_the_end_of_the_trial_at_4.026_eV": {"Ge 65": [-0.07, 0.07, 0.47], "Cl 72": [0.37, -0.37, 2.73]}}, "run_times": ["r²SCAN relaxation in VASP (80 atoms): 370 s on 32 vCPUs (AMD EPYC).", "single point in VASP (r²SCAN), 6 runs (79 to 80 atoms): 105 to 425 s each on 32 vCPUs (AMD EPYC, Intel Xeon).", "single points of a free atom or molecule in VASP, in several spin states (r²SCAN) (1 atoms): 31 s on 16 vCPUs (AMD EPYC).", "a leg of a r²SCAN trajectory in VASP, 4 runs (80 atoms): 2,374 to 4,645 s each on 32 vCPUs (AMD EPYC, Intel Xeon).", "single points in VASP (r²SCAN, r²SCAN+rVV10, PBEsol, RPBE), 2 runs (79 to 80 atoms): 258 to 429 s each on 32 vCPUs (AMD EPYC).", "single points of a free atom or molecule in VASP, in several spin states (r²SCAN, r²SCAN+rVV10, PBEsol, RPBE) (1 atoms): 41 s on 16 vCPUs (AMD EPYC).", "r²SCAN single point in VASP, with Bader's charges by critic2 (80 atoms): 113 s on 32 vCPUs (AMD EPYC).", "single points in VASP (r²SCAN, HSE06), 2 runs (79 to 80 atoms): 886 to 2,488 s each on 32 vCPUs (AMD EPYC).", "single points of a free atom or molecule in VASP, in several spin states (r²SCAN, HSE06) (1 atoms): 42 s on 16 vCPUs (Intel Xeon)."]}